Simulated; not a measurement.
{"formula": "Cs2KCu3P2", "space_group": "R-3m", "property": "orbital make-up of the electronic states", "method": {"name": "r²SCAN+rVV10, with Löwdin's projections of the states", "program": "our DFT code", "known_error": "In our tests on 61 crystals, our DFT code and VASP agreed within 0.05 eV on a centre and 1 point on a share nine times in ten, but another choice of orbitals often changes a share by 10 to 60% of itself, and typically moves a centre by 0.1 eV, or by 0.3 for an early metal's d and 0.7 for a metal's p."}, "notes": ["Our DFT code projects the states on free atoms' orbitals, made orthogonal by Löwdin's method, and our own script averages over energy, so counts and shares are approximate.", "A shell's centre is the mean energy of the middle 80% of its filled states, over all its element's atoms, and its marks are the means around their 10% and 90% points. Its count includes its share of the bonds, so a formally empty shell has one too.", "Energies are from the valence-band top, and states are counted down to −12 eV, or −17 for Cs 5p, K 3p and P 3p. A shell may have gaps between its marks, so its centre is a mean and needn't be a level. Weight in a distant band can pull a mark far out, and the centre too.", "The shares of the highest filled and the lowest empty state are means over any states that are degenerate with them. Those within 0.3 eV can differ, since a flatter band nearby can outweigh that state.", "The empty d shell of Cs isn't projected on, so the other atoms' shares take in part of that weight.", "These states are calculated without spin–orbit coupling, which would split Cs 5p.", "The remaining notes are on the crystal's structure and ground state.", "The gap in r²SCAN+rVV10 is typically 20 to 30% too narrow, by our tests."], "caution": "Some of these results are doubtful; see the notes after them.", "structure": {"cell": {"a": 6.097, "c": 20.163}, "sites": [["Cs", "6c", 0, 0, 0.4074], ["K", "3a", 0, 0, 0], ["Cu", "9d", 0.5, 0, 0.5], ["P", "6c", 0, 0, 0.2339]], "relaxed_in": "r²SCAN+rVV10", "starting_structure": "a calculated one from the Open Quantum Materials Database"}, "values": {"filled_shells": {"Cs 5p": {"electrons_per_atom": 5.9, "centre_eV": -9.16, "lower_mark_eV": -9.9, "upper_mark_eV": -8.6}, "K 3p": {"electrons_per_atom": 6.0, "centre_eV": -15.71, "lower_mark_eV": -15.8, "upper_mark_eV": -15.6}, "Cu 3d": {"electrons_per_atom": 9.8, "centre_eV": -2.03, "lower_mark_eV": -3.2, "upper_mark_eV": -1.2}, "P 3p": {"electrons_per_atom": 4.5, "centre_eV": -2.02, "lower_mark_eV": -3.9, "upper_mark_eV": -0.3}}, "shares_within_0.3_eV_of_the_valence_band_top_percent": {"P 3p": 59, "Cu 3d": 31, "the rest": 10}, "shares_within_0.3_eV_of_the_conduction_band_bottom_percent": {"P 3p": 3, "Cu 3d": 1, "the rest": 95}, "shares_of_the_highest_filled_state_percent": {"P 3p": 67, "Cu 3d": 28, "the rest": 5}, "shares_of_the_lowest_empty_state_percent": {"the rest": 100}}, "ground_state": {"method": "r²SCAN+rVV10", "program": "our DFT code", "energy_above_hull_meV_per_atom": 69, "magnetic_order": "none"}, "notes_on_the_results": {"notes": ["The highest energy at which Cs 5p holds most of the states is −8.48 eV, and the next band begins 4.35 eV above that. The highest energy at which K 3p holds most of the states is −15.58 eV, and the next band begins 4.85 eV above that.", "The rest of the states lies in shells that aren't named, such as most elements' outer s, or in no orbital, as between the atoms. At the conduction-band bottom it is so large that the named shells are a poor description. Most metals' empty p shells aren't projected on, so their neighbours' counts and shares take in part of that weight."]}, "run_times": {"this_property": ["Our DFT code, r²SCAN+rVV10 single point with density of states (8 atoms, 5×5×5 k-mesh, 11×11×11 k-mesh for the density of states): 20 s on 16 vCPUs (Intel Xeon)."]}}